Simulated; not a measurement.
{"formula": "BaCdP", "space_group": "C2/m", "property": "Bader charges", "method": {"name": "r²SCAN+rVV10, with Bader's analysis of the density", "program": "our DFT code", "known_error": "In our tests on over 100 crystals, our DFT code's and VASP's mean charges of an element differed by 0.01 e in the median, and by about 0.3 e at most, in perchlorates, where our DFT code's match a calculation with all the electrons."}, "notes": ["A Bader charge is not an oxidation state: in a salt it's usually smaller, and in an alloy it also counts how the atoms share the space.", "Our own script averages the atoms' charges, and gives any maximum of the density on a bond between two like atoms of a non-metal or metalloid to those atoms."], "caution": "The crystal's structure or ground state is in some doubt; see the notes after the results.", "values": {"mean_charges_e": {"Ba": 1.29, "Cd": 0.12, "P": -1.42}, "mean_basin_volumes_Å3": {"Ba": 29.3, "Cd": 24.3, "P": 33.8}}, "structure": {"cell": {"a": 10.971, "b": 4.525, "c": 7.156, "beta": 100.21}, "sites": [["Ba", "4i", 0.1204, 0, 0.2984], ["Cd", "4i", 0.3822, 0, 0.0671], ["P", "4i", 0.1802, 0, 0.7627]], "relaxed_in": "r²SCAN+rVV10", "starting_structure": "a calculated one from the Open Quantum Materials Database"}, "ground_state": {"method": "r²SCAN+rVV10", "program": "our DFT code", "energy_above_hull_meV_per_atom": 39, "magnetic_order": "none"}, "notes_on_the_results": {"notes": ["The remaining notes are on the crystal's structure and ground state.", "At its size, the gap in r²SCAN+rVV10 is typically 20 to 40% too narrow, by our tests, and can be under half the real one."]}, "run_times": {"this_property": ["Our DFT code, r²SCAN+rVV10 single point with Bader charges (6 atoms, 240 k-points): 25 s on 4 vCPUs (Intel Xeon)."]}}